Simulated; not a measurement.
{"formula": "Y3Fe7Al2", "space_group": "R-3m", "property": "orbital make-up of the electronic states", "method": {"name": "r²SCAN, with Löwdin's projections of the states", "program": "our DFT code", "known_error": "In our tests on 61 crystals, our DFT code and VASP agreed within 0.05 eV on a centre and 1 point on a share nine times in ten, but another choice of orbitals often changes a share by 10 to 60% of itself, and typically moves a centre by 0.1 eV, or by 0.3 for an early metal's d and 0.7 for a metal's p."}, "notes": ["Our DFT code projects the states on free atoms' orbitals, made orthogonal by Löwdin's method, and our own script averages over energy, so counts and shares are approximate.", "A shell's centre is the mean energy of the middle 80% of its filled states, over all its element's atoms, and its marks are the means around their 10% and 90% points. Its count includes its share of the bonds, so a formally empty shell has one too.", "Energies are from the Fermi level, and states are counted down to −12 eV, or −17 for Y 4d and Al 3p. A shell may have gaps between its marks, so its centre is a mean and needn't be a level. Weight in a distant band can pull a mark far out, and the centre too.", "Densities of states are of both spins, and are converged to about 5%, except beside narrow peaks and in dips. Those at the Fermi level are averaged over about 0.1 eV, so beside a steep edge they take in its tail.", "The rest of the states lies in shells that aren't named, such as most elements' outer s, or in no orbital, as between the atoms. Most metals' empty p shells aren't projected on, so their neighbours' counts and shares take in part of that weight.", "The d shell of Y is wide enough to take in part of the neighbours' states, so its weight in the filled states and at the Fermi level can be too high.", "The remaining notes are on the crystal's structure and ground state.", "r²SCAN puts the magnetic metals Cr, Fe and Co too low in energy beside many of their compounds, so one that has been made can seem unstable, most of all where that element is among its competing phases.", "r²SCAN can give a metal moments that are too large, or that the real one lacks, and can choose the wrong order."], "structure": {"cell": {"a": 5.226, "c": 24.727}, "sites": [["Y", "3a", 0, 0, 0], ["Y", "6c", 0, 0, 0.1411], ["Fe", "3b", 0, 0, 0.5], ["Fe", "18h", 0.1639, 0.8361, 0.4165], ["Al", "6c", 0, 0, 0.332]], "relaxed_in": "r²SCAN", "starting_structure": "a calculated one from the Alexandria database"}, "values": {"filled_shells": {"Y 4d": {"electrons_per_atom": 2.3, "centre_eV": -1.82, "lower_mark_eV": -4.4, "upper_mark_eV": -0.3}, "Fe 3d": {"electrons_per_atom": 6.7, "centre_eV": -2.24, "lower_mark_eV": -3.7, "upper_mark_eV": -0.6}, "Al 3p": {"electrons_per_atom": 2.5, "centre_eV": -2.93, "lower_mark_eV": -6.0, "upper_mark_eV": -0.6}}, "states_at_the_fermi_level_per_eV_per_atom": 0.64, "mean_states_per_eV_per_atom_in_ranges_from_the_fermi_level": {"−1.5 to 0 eV": 1.22, "−0.3 to 0 eV": 0.9, "0 to 0.3 eV": 0.48, "0 to 1.5 eV": 0.64}, "shares_at_the_fermi_level_percent": {"Fe 3d": 60, "Y 4d": 15, "Al 3p": 9, "the rest": 16}, "states_at_the_fermi_level_per_eV_per_atom_of_its_element": {"Y 4d": 0.37, "Fe 3d": 0.66, "Al 3p": 0.35}}, "ground_state": {"method": "r²SCAN", "program": "our DFT code", "energy_above_hull_meV_per_atom": 39, "magnetic_order": "ferromagnetic"}, "notes_on_the_results": {"notes": ["Within 1.5 eV of the Fermi level the density of states, per eV and atom and averaged over about 0.1 eV, is highest (1.77) at −0.70 eV. It stays above half of that from −1.33 to −0.18 eV. Within 1.5 eV of the Fermi level it is lowest (0.38) at +0.30 eV."]}, "run_times": {"this_property": ["Our DFT code, r²SCAN single point with density of states (12 atoms, 8×8×8 k-mesh, 15×15×15 k-mesh for the density of states, spin-polarised): 78 s on 16 vCPUs (AMD EPYC)."]}}